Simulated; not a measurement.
{"formula": "NiGa2TeO6", "space_group": "C2/c", "property": "Bader charges", "method": {"name": "r²SCAN+U (U = 2.4 eV on Ni), with Bader's analysis of the density", "program": "our DFT code", "known_error": "In our tests on over 100 crystals, our DFT code's and VASP's mean charges of an element differed by 0.01 e in the median, and by about 0.3 e at most, in perchlorates, where our DFT code's match a calculation with all the electrons."}, "notes": ["A Bader charge is not an oxidation state: in a salt it's usually smaller, and in an alloy it also counts how the atoms share the space.", "Our own script averages the atoms' charges, and gives any maximum of the density on a bond between two like atoms of a non-metal or metalloid to those atoms.", "The values leave out spin–orbit coupling.", "The remaining notes are on the crystal's structure and ground state.", "In our tests on oxides of divalent Mn or Ni, the gap in r²SCAN with a U was mostly too narrow, by up to 1.8 eV.", "r²SCAN+U can choose the wrong magnetic order, or give one to a crystal that really has none."], "structure": {"cell": {"a": 10.397, "b": 8.547, "c": 5.471, "beta": 102.75}, "sites": [["Ni", "4e", 0, 0.0897, 0.25], ["Ga", "8f", 0.2136, 0.4002, 0.2669], ["Te", "4e", 0, 0.7159, 0.25], ["O", "8f", 0.0991, 0.1067, 0.638], ["O", "8f", 0.1169, 0.2355, 0.1027], ["O", "8f", 0.1661, 0.4288, 0.5644]], "relaxed_in": "r²SCAN+U (U = 2.4 eV on Ni)", "starting_structure": "a calculated one from the Alexandria database"}, "values": {"mean_charges_e": {"Ni": 1.36, "Ga": 1.95, "Te": 2.43, "O": -1.28}, "mean_basin_volumes_Å3": {"Ni": 9.2, "Ga": 8.6, "Te": 14.7, "O": 12.9}}, "ground_state": {"method": "r²SCAN+U", "program": "our DFT code", "energy_above_hull_meV_per_atom": 57, "magnetic_order": "antiferromagnetic"}, "run_times": {"this_property": ["Our DFT code, r²SCAN+U single point with Bader charges (40 atoms, 90 k-points, spin-polarised): 97 s on 16 vCPUs (AMD EPYC)."]}}